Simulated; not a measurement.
{"formula": "KNaZnP2O7", "space_group": "P2_1/c", "property": "spin–orbit splittings at the band edges", "method": {"name": "r²SCAN with spin–orbit coupling", "program": "dft", "known_error": "In our tests on 11 semiconductors with no atom heavier than tellurium, r²SCAN's split-off energies were typically 5% under the measured ones (in Carrier and Wei, arXiv:cond-mat/0403409), while its gaps are usually too narrow, and its spin splittings have had only one test against measurement (Sakano et al., arXiv:1205.3005)."}, "notes": ["The bands, and so the gap, were made self-consistent with spin–orbit coupling, with no atom moved.", "The crystal has an inversion, which with time reversal keeps every level twofold, so no band's spins are split.", "Coordinates of k are in the reciprocal axes of the conventional cell.", "The remaining notes are on the crystal's structure and ground state.", "The gap in r²SCAN is typically 20 to 30% too narrow, by our tests."], "values": {"r²SCAN_gap_without_the_coupling_eV": 5.02, "r²SCAN_gap_with_the_coupling_eV": 5.01, "valence_top_at": "near k = (0.5, 0.46, 0)", "conduction_bottom_at": "Γ", "valence_spin_splitting_meV": 0, "valence_spin_splitting_coefficient_α_eV_Å": 0, "conduction_spin_splitting_meV": 0, "conduction_spin_splitting_coefficient_α_eV_Å": 0}, "structure": {"cell": {"a": 7.431, "b": 7.278, "c": 14.47, "beta": 120.21}, "sites": [["K", "4e", 0.0056, 0.206, 0.1018], ["Na", "4e", 0.486, 0.5247, 0.6125], ["Zn", "4e", 0.4489, 0.0198, 0.6205], ["P", "4e", 0.2254, 0.2137, 0.3993], ["P", "4e", 0.2286, 0.7179, 0.2046], ["O", "4e", 0.0089, 0.7052, 0.2028], ["O", "4e", 0.2122, 0.642, 0.6246], ["O", "4e", 0.2398, 0.0541, 0.4714], ["O", "4e", 0.2636, 0.0986, 0.9487], ["O", "4e", 0.2745, 0.5213, 0.1839], ["O", "4e", 0.3585, 0.1817, 0.3471], ["O", "4e", 0.3815, 0.7366, 0.822]], "relaxed_in": "r²SCAN", "starting_structure": "a calculated one from the Materials Project"}, "ground_state": {"method": "r²SCAN", "program": "dft", "energy_above_hull_meV_per_atom": 0, "magnetic_order": "none"}, "notes_on_the_results": {"notes": ["Without the coupling, neither edge is a threefold level that lies clear of the other bands, so no split-off energy is given."]}, "run_times": {"this_property": ["r²SCAN+SOC single point with band energies (48 atoms, 18 k-points, with a search for the band edges over many further k-points): 55 s on 16 vCPUs (AMD EPYC)."]}}